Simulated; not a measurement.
{"formula": "Ti4MnIr", "space_group": "P4/mmm", "property": "magnetic ground state among collinear orders", "method": {"name": "r²SCAN", "program": "dft", "known_error": "On metals of V to Ni other than oxides and halides in our tests, it told rightly whether a magnet has a net moment or is an antiferromagnet in 82 of 96, made strong magnets' net moments 14% too large on average, and gave moments to 13 of 22 that have no magnetic order. Its competing phases and elements may have used any of our builds. Put on one zero, their energies agreed within 0.13 meV per atom in nine of ten, but about one magnetic run in fifty ended in another state."}, "notes": ["The moments are spins alone, and a site's is that within a sphere whose radius is about 0.4 of its atom's shortest bond.", "A label such as Ti1 counts that element's sites, in the structure's order.", "The values with spin–orbit coupling rest on a further run, with no atom moved and the spins started along c. All the others leave it out.", "Plain r²SCAN's moments in the antiferromagnetic metals that we tested were about right where the measured ones are large, but 1 to 2 μB too high where those are about 2 μB or less. Plain r²SCAN also gives moments, small or large, to many metals that have no magnetic order."], "caution": "Some of these results are doubtful; see the notes after them.", "structure": {"cell": {"a": 3.062, "c": 9.619}, "sites": [["Ti", "2g", 0, 0, 0.3361], ["Ti", "2h", 0.5, 0.5, 0.1514], ["Mn", "1a", 0, 0, 0], ["Ir", "1d", 0.5, 0.5, 0.5]], "relaxed_in": "r²SCAN", "starting_structure": "a calculated one from the Alexandria database"}, "values": {"magnetic_order": "antiferromagnetic", "kind_of_order_is_decided_in_this_method": true, "net_moment_μB_per_formula_unit": 0.0, "site_moments_μB": {"Ti1": [0.18, -0.18], "Ti2": [0.38, -0.38], "Mn": [1.85, -1.85]}, "with_spin_orbit": {"sizes_of_spin_moments_μB": {"Ti": {"from": 0.17, "to": 0.39}, "Mn": 1.85}}, "without_it_on_the_same_k_points": {"sizes_of_spin_moments_μB": {"Ti": {"from": 0.17, "to": 0.39}, "Mn": 1.86}}, "list_of_orders": [{"order": "the ground state's order (spins opposed in none of the Mn–Mn pairs at 3.06 Å and all at 9.62 Å)", "energy_meV_per_magnetic_atom": -9.0}, {"order": "parallel spins", "energy_meV_per_magnetic_atom": 0}, {"order": "spins opposed in half of the Mn–Mn pairs at 3.06 Å and none at 9.62 Å (1.5 μB on Mn)", "energy_meV_per_magnetic_atom": 54}, {"order": "no moments", "energy_meV_per_magnetic_atom": 73}]}, "ground_state": {"method": "r²SCAN", "program": "dft", "energy_above_hull_meV_per_atom": 69}, "notes_on_the_results": {"notes": ["By their coarse meshes of k-points, the list's energies can be several meV off.", "Spins are parallel out to 9.19 Å, and opposed in all of the Mn–Mn pairs at 9.62 Å and in none at 9.68 Å. The spins form alternating (001) layers, 9.6 Å apart.", "This is the lowest state found from 13 collinear starts. The list's distances and energies, per Mn, are from rougher runs with fewer k-points, on the structure relaxed from parallel spins. With the two compared states relaxed and with the full k-points, this state lies 8.0 meV per Mn below parallel spins."]}}